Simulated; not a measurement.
{"conductor": "TiSi2 (C54)", "space_group": "Fddd", "boundary": "(011) twin boundary", "disorientation_deg": 88, "guest": "Co in place of Ti", "series": ["The resistance that guests add to the (011) twin boundary of TiSi2 (C54)", "The resistance that Co adds to conductors' grain boundaries"], "method": "Landauer transmission at zero bias between two semi-infinite perfect crystals, from plane-wave PAW DFT in our DFT code, in r²SCAN, PBEsol and LAK (the meta-GGA of Lebeda, Aschebrock and Kümmel), all on one structure. The junction's potential comes from a slab of 98 atoms, with about 15 Å or more of each crystal, k-points that span 38 Å or more, a Gaussian smearing of 0.1 eV and no search for lower electronic states. Each crystal's potential comes from a bulk run of its own. The plane waves fade out smoothly around 510 eV in r²SCAN, 390 eV in PBEsol and 570 eV in LAK. The conductance per area, G, is averaged over the electrons' energies at 300 K, with the atoms at rest, and is summed over 1,155 inequivalent k-points in r²SCAN, which the program refined. With G₁ and G₂ the perfect crystals' ballistic conductances, the specific resistance is 1/G − (1/G₁ + 1/G₂)/2, a formula that takes the arriving electrons' directions to be randomised. 1 fΩ m² is 10⁻¹⁵ Ω m². Those sizes and methods are of the cell with 3.53 guests per nm². The clean boundary has the same cutoffs, in its own repeat.", "structure_found_by": "The clean boundary is flat, ordered and at 0 K. 1,394 trials on interatomic potentials, ranked by the learned potential PET-MAD, proposed its forms, at the crystal's own composition. r²SCAN relaxed the best in a periodic bicrystal, whose boundaries are about 12 Å apart, and this is the lowest that ended soundly, or the simplest that ties with it. It was then set between two perfect crystals at r²SCAN's lattice, which were held at the offset of that bicrystal's grains, and r²SCAN relaxed the 19 Å between them again, in a slab with about 7 Å or more of each. At 0.88 guests per nm², a learned potential proposed the guest's sites, r²SCAN relaxed 2 of them, and the lowest sound one was taken. Each denser cell starts from that site in a smaller repeat, with no new search, so it needn't be the lowest form at its coverage, and whether it would form wasn't calculated. Every cell was relaxed as a bicrystal with guests at one of its two boundaries, whose grains could part and slide, and then between perfect crystals as the clean one was. The guests are an ordered array, and not a random one. The dilute guest had no moment over 0.1 μB, so no cell has spin.", "tests": "On 15 ordered grain boundaries in 11 conductors, 25 Å of each crystal in the slab changed the resistance by at most 0.5%. Relaxing a region about 10 Å thicker around each of those boundaries changed its resistance by at most 2%. As a second code, SIESTA with TBtrans repeated 200 of our smaller ordered boundaries in PBEsol, on the same structures and by the same formula. Of those, 95 had a guest, and 183 were drawn at random. It gave no result on 2 more. Our DFT code's whole resistance differed from SIESTA's by a median 1.3%, and by at most 20%. In seven null tests, in which the guest was the host's own atom in a shaken supercell, the resistance came within 1.5% of the clean boundary's, and our margin for a real change is twice that. Without the refined run, what the guests add in the main method moved by a median 0.2% of the clean boundary's resistance, and by at most 3%, in 51 cells of 19 cases. A null test at copper's coherent twin was then 3.6% off, so without that run the margin is 7% at a boundary that reflects under a tenth.", "lab_check": "We found no usable measurement of what a known amount of an impurity adds to a boundary's resistance. On elemental metals' clean boundaries this method missed its lab check, as in earlier studies, since real polycrystals resisted up to several times as much.", "the_dilute_site": {"about": "A negative energy favours the boundary over the guest's lowest such site in the bulk. In 20 tests, twice the area moved such an energy by about 0.04 eV on average (3 to 6% of the mean size), and by 0.2 eV at most. The lab check above isn't of these energies.", "sort": "in place of Ti", "distance_from_the_boundary's_plane_A": 3.0, "segregation_energy_eV": {"r²SCAN": 0.03, "PBEsol": 0.04, "RPBE": 0.03}}, "by_coverage": [{"guests_per_nm2": 0.88, "guests'_spacing_along_their_rows_and_between_those_A": [11.2, 10.1], "doubts": ["Some of these results are doubtful; see the notes after them."], "results": {"r²SCAN": {"specific_resistance_fOhm_m2": 1.4, "conductance_per_fOhm_m2": 0.3294, "perfect_crystal's_ballistic_conductance_per_fOhm_m2": 0.612, "percent_of_channels_reflected": 46.2, "program's_estimate_of_the_k_sum's_error_in_the_conductance_percent": 0.8}, "PBEsol": {"specific_resistance_fOhm_m2": 1.36, "conductance_per_fOhm_m2": 0.3337, "perfect_crystal's_ballistic_conductance_per_fOhm_m2": 0.612, "percent_of_channels_reflected": 45.4, "program's_estimate_of_the_k_sum's_error_in_the_conductance_percent": 0.8}, "LAK": {"specific_resistance_fOhm_m2": 1.39, "conductance_per_fOhm_m2": 0.3312, "perfect_crystal's_ballistic_conductance_per_fOhm_m2": 0.615, "percent_of_channels_reflected": 46.2, "program's_estimate_of_the_k_sum's_error_in_the_conductance_percent": 0.8}}, "clean_boundary's_specific_resistance_fOhm_m2": {"r²SCAN": 0.826, "PBEsol": 0.783, "LAK": 0.814}, "added_resistance_fOhm_m2": {"r²SCAN": 0.575, "PBEsol": 0.578, "LAK": 0.58}, "added_as_percent_of_the_clean": {"r²SCAN": 70, "PBEsol": 74, "LAK": 71}, "agreement": "All 3 methods with a value have it raise the resistance, by 70% to 74%.", "in_r²SCAN": {"guest's_neighbours_within_1.25_times_its_shortest_bonds_A": {"Si": [2.41, 2.42, 2.5, 2.5, 2.54, 2.65, 2.68, 2.89, 2.89, 2.93]}, "widening_over_the_clean_boundary_A": -0.02, "grains'_slide_from_the_start_A": 0.0, "largest_change_in_a_distance_under_3.5_A_from_the_start_A": 0.01, "guest's_Bader_charge_e": -0.21}, "notes_on_the_results": {"doubts": ["In r²SCAN and PBEsol and LAK this cell or the clean one lacks the second, refined self-consistent run, so their difference is less sure."]}}, {"guests_per_nm2": 3.53, "guests'_spacing_along_their_rows_and_between_those_A": [4.8, 5.9], "doubts": ["Some of these results are doubtful; see the notes after them."], "results": {"r²SCAN": {"specific_resistance_fOhm_m2": 2.56, "conductance_per_fOhm_m2": 0.2383, "perfect_crystal's_ballistic_conductance_per_fOhm_m2": 0.611, "percent_of_channels_reflected": 61.0, "program's_estimate_of_the_k_sum's_error_in_the_conductance_percent": 0.8}, "PBEsol": {"specific_resistance_fOhm_m2": 2.59, "conductance_per_fOhm_m2": 0.2368, "perfect_crystal's_ballistic_conductance_per_fOhm_m2": 0.611, "percent_of_channels_reflected": 61.2, "program's_estimate_of_the_k_sum's_error_in_the_conductance_percent": 0.7}, "LAK": {"specific_resistance_fOhm_m2": 2.51, "conductance_per_fOhm_m2": 0.2418, "perfect_crystal's_ballistic_conductance_per_fOhm_m2": 0.615, "percent_of_channels_reflected": 60.7, "program's_estimate_of_the_k_sum's_error_in_the_conductance_percent": 0.7}}, "clean_boundary's_specific_resistance_fOhm_m2": {"r²SCAN": 0.826, "PBEsol": 0.783, "LAK": 0.814}, "added_resistance_fOhm_m2": {"r²SCAN": 1.73, "PBEsol": 1.8, "LAK": 1.7}, "added_as_percent_of_the_clean": {"r²SCAN": 210, "PBEsol": 230, "LAK": 208}, "agreement": "All 3 methods with a value have it raise the resistance, by 208% to 230%.", "in_r²SCAN": {"guest's_neighbours_within_1.25_times_its_shortest_bonds_A": {"Si": [2.39, 2.42, 2.49, 2.51, 2.52, 2.53, 2.55, 2.91, 2.95]}, "widening_over_the_clean_boundary_A": -0.12, "grains'_slide_from_the_start_A": 0.06, "largest_change_in_a_distance_under_3.5_A_from_the_start_A": 0.12, "guest's_Bader_charge_e": -0.24}, "notes_on_the_results": {"doubts": ["In r²SCAN and PBEsol and LAK this cell or the clean one lacks the second, refined self-consistent run, so their difference is less sure."]}}], "the_boundary": {"about": "In r²SCAN, for the clean boundary in the periodic bicrystal. A bond joins unlike atoms within 3.47 Å. An atom is disturbed if its neighbours lie, as a root mean square, over a tenth of the shortest bond from their places in either grain.", "lattice_constants_A": [4.779, 8.228, 8.521], "energy_J_m2": 0.273, "excess_volume_A3_per_A2": 0.12, "repeat's_area_A2": 28.3, "the_boundary's_plane_is": "a mirror", "disturbed_atoms_per_nm2": 35.3, "net_bonds_missing_per_nm2": 0.0, "shortest_distances_A": {"bicrystal": {"Si–Si": 2.31, "Si–Ti": 2.48, "Ti–Ti": 3.18}, "bulk": {"Si–Si": 2.52, "Si–Ti": 2.55, "Ti–Ti": 3.19}}}, "structure_at_3.53_guests_per_nm2": {"guest's_place_among_the_atoms_between_counted_from_0": 13, "repeat_in_the_plane_A": [[4.7789, 0.0, 0.0], [0.0, 5.9227, 0.0]], "lower_crystal": {"fills_the_heights_below_A": 2.543, "vectors_A": [[-4.7789, 0.0, 0.0], [0.0, -5.9227, 0.0], [2.3894, 2.8576, 2.9596]], "atoms_A": [["Ti", 1.805, 4.324, 8.943], ["Ti", 0.61, 4.427, 5.983], ["Si", -0.585, 3.602, 2.062], ["Si", -0.585, 5.46, 3.986], ["Si", 0.61, 2.499, 3.986], ["Si", 0.61, 6.356, 7.981]]}, "atoms_between_A": [["Ti", 1.802, 4.53, 3.036], ["Ti", 3.002, 1.573, 3.022], ["Si", 4.197, 5.469, 3.982], ["Si", 0.61, 2.484, 3.977], ["Si", 3.026, 3.524, 5.036], ["Si", 1.819, 0.546, 5.034], ["Ti", 0.614, 4.433, 5.98], ["Ti", 4.206, 1.446, 5.997], ["Si", 1.827, 2.342, 6.856], ["Si", 2.992, 5.284, 6.984], ["Si", 4.33, 3.344, 7.935], ["Si", 0.655, 0.435, 7.977], ["Ti", 3.108, 1.389, 8.89], ["Co", 1.632, 4.392, 8.914], ["Si", 0.681, 2.31, 9.902], ["Si", 4.247, 5.318, 9.909], ["Si", 2.974, 3.35, 10.638], ["Si", 1.811, 0.236, 10.691], ["Ti", 4.132, 1.264, 11.842], ["Ti", 0.605, 4.196, 11.869], ["Si", 2.984, 3.301, 12.97], ["Si", 1.742, 0.333, 13.001], ["Si", 4.145, 5.288, 13.841], ["Si", 0.573, 2.317, 13.853], ["Ti", 1.751, 4.36, 14.856], ["Ti", 2.975, 1.404, 14.861], ["Si", 4.158, 3.429, 15.821], ["Si", 0.568, 0.464, 15.827], ["Si", 2.959, 5.385, 16.855], ["Si", 1.763, 2.422, 16.855], ["Ti", 0.567, 4.459, 17.81], ["Ti", 4.153, 1.501, 17.81], ["Si", 2.959, 3.53, 18.778], ["Si", 1.759, 0.567, 18.777], ["Si", 4.149, 5.494, 19.807], ["Si", 0.567, 2.533, 19.807], ["Ti", 2.956, 1.604, 20.771], ["Ti", 1.759, 4.565, 20.772]], "upper_crystal": {"fills_the_heights_above_A": 21.253, "vectors_A": [[4.7789, 0.0, 0.0], [0.0, 5.9227, 0.0], [-2.3894, -2.8576, 2.9596]], "atoms_A": [["Ti", 0.565, 4.465, 17.813], ["Ti", 1.759, 4.361, 14.853], ["Si", 2.954, 5.186, 10.932], ["Si", 2.954, 3.328, 12.855], ["Si", 1.759, 6.29, 12.855], ["Si", 1.759, 2.432, 16.851]]}}, "notes_on_the_results": {"doubts": ["In r²SCAN the guest hardly binds to this boundary, if at all, so it wouldn't gather there. Its site lies 3.0 Å from the plane, inside a grain."]}, "run_times": ["r²SCAN relaxation between two leads, in our DFT code (66 atoms): 9 s on one H200.", "r²SCAN relaxation of a bicrystal and its third vector, in our DFT code (192 atoms): 136 s on 32 vCPUs (AMD EPYC).", "r²SCAN relaxation of a bicrystal and its third vector, in our DFT code (192 atoms): 9 s on one H200.", "r²SCAN relaxation between two leads, in our DFT code (264 atoms): 29 s on one H100.", "r²SCAN transmission in our DFT code, 3 runs (98 to 392 atoms): 56 to 666 s each on one H100.", "PBEsol transmission in our DFT code, 2 runs (98 to 392 atoms): 73 to 465 s each on one H100.", "LAK transmission in our DFT code, 2 runs (98 to 392 atoms): 102 to 739 s each on one H100.", "PBEsol transmission in our DFT code (98 atoms): 924 s on 32 vCPUs (Intel Xeon).", "LAK transmission in our DFT code (98 atoms): 1,517 s on 32 vCPUs (Intel Xeon).", "r²SCAN relaxation of a bicrystal and its third vector, in our DFT code, 2 runs (48 atoms): 21 to 135 s each on 16 vCPUs (AMD EPYC, Intel Xeon).", "r²SCAN relaxation between two leads, in our DFT code (66 atoms): 147 s on 32 vCPUs (Intel Xeon)."]}